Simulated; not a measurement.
{"formula": "FrKN4", "space_group": "I4_1/amd", "property": "electric field gradients and quadrupole couplings", "method": {"name": "r²SCAN", "program": "dft", "known_error": "In our tests on 74 crystals, none a known magnet or with a U, 83 quadrupole couplings lay typically 10% from the measured ones, but small ones can be far off, and in four salts with nearly degenerate d orbitals Fe's Mössbauer splittings were mostly 1.6 to 3 times too large."}, "notes": ["The gradients are for atoms at rest. Vzz is the tensor's principal value of largest size. A coupling is the size of eQVzz/h, for the isotope's tabulated quadrupole moment Q (Stone, IAEA, INDC(NDS)-0833, 2021).", "We haven't compared a gradient at Fr with measurement, so the known error doesn't cover it.", "The gradients are those of the magnetic state, whose order, uneven filling of the orbitals or slight distortion can give a site a gradient or an asymmetry that the structure's symmetry forbids. Where it makes a site's atoms differ, the largest is given. An NQR line leaves out the hyperfine field of that order, which would split it.", "The values leave out spin–orbit coupling.", "The remaining notes are on the crystal's structure and ground state.", "Nearly all the compounds of Fr from which the hull is built are copies of like elements' compounds, so a missing competing phase is likelier than usual.", "r²SCAN can give a metal moments that are too large, or that the real one lacks, and can choose the wrong order."], "caution": "Some of these results are doubtful; see the notes after them.", "structure": {"origin_choice": 2, "cell": {"a": 6.67, "c": 12.595}, "sites": [["Fr", "4a", 0, 0.75, 0.125], ["K", "4b", 0, 0.25, 0.375], ["N", "16h", 0, 0.1627, 0.6111]], "relaxed_in": "r²SCAN", "starting_structure": "a guess, made by putting other elements into another crystal's structure, with its cell estimated from like compounds, by learned potentials and a fit to DFT's volumes"}, "values": {"sites": {"Fr": {"Vzz_1e21_V_per_m2": 2.85, "asymmetry": 0.0}, "K": {"Vzz_1e21_V_per_m2": 1.89, "asymmetry": 0.0, "isotope": "39K", "quadrupole_coupling_size_MHz": 2.75, "highest_NQR_line_MHz": 1.38}, "N": {"Vzz_1e21_V_per_m2": -5.62, "asymmetry": 0.28, "Vzz_axis": "at right angles to c (towards a neighbouring N)", "isotope": "14N", "quadrupole_coupling_size_MHz": 2.78, "highest_NQR_line_MHz": 2.28}}}, "ground_state": {"method": "r²SCAN", "program": "dft", "energy_above_hull_meV_per_atom": 7, "magnetic_order": "ferromagnetic", "kind_of_order_is_decided_in_this_method": false}, "notes_on_the_results": {"notes": ["By Löwdin's projections, N's p orbital along the axis of Vzz holds 1.31 electrons, and the two across it 1.20 each on average. These counts move charge from anions to cations, so they compare only between sites with like neighbours, and to about 0.03 electron. In our tests an imbalance of under 0.2 electron followed the gradient poorly.", "At Fr and K, a coarser mesh of k-points may change the gradient by up to a quarter, or by 0.04 × 10²¹ V/m² where it is small.", "The remaining notes are on the crystal's structure and ground state.", "The magnetic order is undecided, since a rougher run with opposed spins, which are slight within the atomic spheres, ended near or below parallel spins and wasn't followed up."]}, "run_times": {"this_property": ["r²SCAN single point with electric field gradients, 2 runs (12 atoms, spin-polarised): 34 s (392 k-points) and 35 s (800 k-points) on 16 vCPUs (Intel Xeon).", "r²SCAN single point (12 atoms, 392 k-points, spin-polarised): 13 s on 16 vCPUs (AMD EPYC).", "Together these used 22 vCPU-minutes."]}}